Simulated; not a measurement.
{"formula": "CoInZrSe3", "space_group": "Cmcm", "property": "effective masses", "method": {"name": "r²SCAN without spin–orbit coupling or phonons, as the bare bands' conductivity masses, averaged over each edge's carriers at 300 K", "program": "The DFT code and BoltzTraP2 26.3.1", "known_error": "We have no test on magnets, whose masses depend strongly on the functional."}, "notes": ["A carrier's mass is the harmonic mean over directions.", "The distance to the next band is the least at one k-point, among the states within 0.1 eV of the edge.", "Spin–orbit coupling on its heavy atoms can change the masses markedly.", "The moments are held in their order, which a real crystal may have lost at 300 K. Another order, even of nearly the same energy, can halve or double a heavy mass.", "The remaining notes are on the crystal's structure and ground state.", "r²SCAN's large moments can open a gap in a chalcogenide or pnictide of Fe, Co or Ni that is really a metal, as FeSe is, though a real gap may also be over twice as wide.", "r²SCAN can choose the wrong magnetic order, or give one to a crystal that really has none.", "r²SCAN puts the magnetic metals Cr, Fe and Co too low in energy beside many of their compounds, so this crystal's energy above the hull may be too high."], "caution": "Some of these results are doubtful; see the notes after them.", "structure": {"cell": {"a": 3.798, "b": 14.534, "c": 10.143}, "sites": [["Co", "4c", 0, 0.4581, 0.25], ["In", "4c", 0, 0.7427, 0.25], ["Zr", "4a", 0, 0, 0], ["Se", "4c", 0, 0.0656, 0.25], ["Se", "8f", 0, 0.3705, 0.0513]], "relaxed_in": "r²SCAN", "starting_structure": "a calculated one from the Open Quantum Materials Database"}, "values": {"electron_mass_mₑ": 0.76, "electron_masses_by_direction_mₑ": {"along a": 0.3, "along c": 2.5, "along b": 3.6}, "electron_density_of_states_mass_mₑ": 1.5, "effective_density_of_conduction_states_at_300_K_per_cm3": 4.7e+19, "distance_to_the_next_conduction_band_of_its_spin_eV": 0.02, "hole_mass_mₑ": 0.47, "hole_masses_by_direction_mₑ": {"along c": 0.2, "along a": 1.1, "along b": 2.9}, "hole_density_of_states_mass_mₑ": 0.75, "effective_density_of_valence_states_at_300_K_per_cm3": 1.6e+19, "distance_to_the_next_valence_band_of_its_spin_eV": 0.24}, "ground_state": {"method": "r²SCAN", "program": "dft", "energy_above_hull_meV_per_atom": 105, "magnetic_order": "antiferromagnetic"}, "notes_on_the_results": {"notes": ["The gap of these bands, 0.29 eV, is well under HSE06's, 0.72, but HSE06 can overstate the gaps of such compounds, so either may be the nearer.", "The real crystal may be a metal, without these band edges.", "The magnetic cell is twice as large as the crystal's primitive cell. That folds the bands, so the next band can be the same one, brought from another wavevector."]}, "run_times": {"this_property": ["r²SCAN single point with band energies, 7 runs (24 atoms, 72 k-points, spin-polarised): from 53 s (bands at 39 k-points) to 6.9 min (bands at 320 k-points) on 16 vCPUs (Intel Xeon), summing to 28 min.", "BoltzTraP2, band interpolation and Boltzmann transport (24 atoms, 14 bands, 761 irreducible k-points): 19 s on 4 vCPUs (Intel Xeon).", "Together these used 7.6 vCPU-hours."]}}